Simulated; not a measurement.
{"material": "Hf₂Ni on AlGaN₂(000-1)", "family": "contacts to nitride semiconductors", "design": {"semiconductor": "AlGaN2", "face": "(000-1)", "contact": "Hf2Ni"}, "name": "Hf₂Ni on AlGaN₂(000-1)", "semiconductor": "AlGaN2", "semiconductor_face": "(000-1)", "contact": "Hf2Ni", "contact_structure": "relaxed from COD 1524523", "contact_space_group": "I4/mcm", "spin": "none, so any magnetic order is left out", "terminating_element": null, "segregated_element": null, "method": "Periodic cells of alternating semiconductor and contact, each with two interfaces and its own orientation of the contact, which takes the strain. The learned potential PET-MAD chose each cell's endings and arrangement. Our DFT code then relaxed all but the semiconductor's middle in r²SCAN (PAW, 480 eV). A barrier joins r²SCAN's Fermi level to the bulk's HSE06 band edges through the electrostatic potential in that middle, with spin–orbit coupling in the valence edge. It is the named face's, and the interface energy is the mean of that face's and the opposite one's. The interface energy is against the bulk semiconductor and the strained contact, whose strain energy is the learned potential's, at the chemical potentials given, which are in the middle of any range that is left free, and against the pure element for any added atoms. That with no reservoir has each cell at the potentials that favour it least, of those that the two crystals allow with the difference between the two mixed elements held as given. A relaxation has settled once its forces are under 0.12 eV/Å and the next step promises under 0.03 eV, or once they are under 0.35 eV/Å and two steps have gained under 0.03 eV.", "check_against_measurements": {"summary": "This method failed its comparison with measurements on such contacts. Against published electron barriers of 13 contacts on GaN and AlN, it was 1.16 eV off (root mean square), though studies of n-type and p-type layers differ by more than that among themselves. Within one study, the difference between two contacts was 1.00 eV off, which is worse than the 0.42 eV of predicting none. AlGaN₂, BN, most compounds and interface energies are unchecked. That comparison came before the search was made to favour stoichiometric faces, and a rerun of most of its cases was still worse than predicting none. The calculated gaps of GaN and AlN are 3.15 and 5.61 eV, against a measured 3.43 (Liu et al., MRS Proceedings) and 6.02 (Physical Review B 82, 075208, 2010). So these values are this method's, and aren't known to be a real contact's.", "properties": {}}, "notes": ["across this face the ordered alloy is a stack of pure planes, and each face is tried with only three of its four endings, so which parent compound's layer the contact meets, and a surplus of up to a plane, needn't be a preference", "on this polar face the barrier is rough, as the potential's slope in the semiconductor's middle is followed in a straight line to the face", "every interface is clean and at 0 K; the search lets the outer 3 to 4 Å of each crystal mix, which for a reactive metal can take up most or all of the contact, as that may be only 11 Å thick", "the search is short and can miss the lowest arrangement, and the barriers have no image lowering or band bending", "the k-mesh is shifted to leave out the zone's centre, so states at a band's very edge aren't sampled; a negative barrier means that the Fermi level lies in the band, and its size is rough", "VASP supplied the band edges' small steps from the k-mesh to the true extrema, and the spin–orbit shift", "the two mixed elements' chemical potentials differ as the energies of formation of AlN and GaN do, or as nearly as the contact allows", "in choosing the cells, any more or less N than a stoichiometric face has was priced at whichever end of the semiconductor's range of chemical potentials favours it least", "AlGaN₂ is an ordered crystal, which stands for the alloy with equal parts", "the search could add or remove outer atoms, so the element that meets the contact needn't be the one that usually ends this face"], "caution": "Some of these results are doubtful; see the notes after them.", "electron_barrier_eV": 0.93, "hole_barrier_eV": 3.26, "hse06_band_gap_eV": 4.18, "interface_energy_J_per_m2": -1.25, "interface_energy_with_no_reservoir_J_per_m2": -0.31, "values_are": "means over the cells", "cells_without_a_result": 0, "barrier_standard_error_eV": 0.7, "barrier_standard_error_is": "from these cells' scatter", "chemical_potentials_against_the_elements_eV": {"Al": -2.6, "Ga": -0.65, "N": -0.65, "Hf": -0.24, "Ni": -0.48}, "cells": [{"contact_face": "(100)", "contact_strains_percent": [4.1, -1.3], "area_angstrom2": 34.3, "formula": "Al16Ga16Hf19N38Ni8", "electron_barrier_eV": 0.23, "hole_barrier_eV": 3.96, "interface_energy_J_per_m2": -1.67, "rough_electron_barrier_at_the_opposite_face_eV": 2.42, "k_mesh": [6, 4, 1], "largest_force_eV_per_angstrom": 0.065, "relaxation_settled": true, "thickest_mixed_layer_angstrom": 1.6, "contact_atoms": 27, "contact_atoms_over_3.6_angstrom_from_the_semiconductors": 9, "structure_from_the_learned_potential": {"lattice_angstrom": [[4.718, 2.724, 0.0], [-3.145, 5.448, 0.0], [-0.876, -0.518, 36.774]], "species": ["Hf", "Hf", "Ni", "Ni", "Hf", "Hf", "N", "N", "Hf", "Hf", "N", "N", "N", "N", "Ga", "Ga", "N", "N", "Ga", "Ga", "Al", "Al", "Al", "Al", "N", "N", "N", "N", "Ga", "Ga", "Ga", "Ga", "N", "N", "N", "N", "Al", "Al", "Al", "Al", "N", "N", "N", "N", "Ga", "Ga", "Ga", "Ga", "N", "N", "N", "N", "Al", "Al", "Al", "Al", "N", "N", "N", "N", "Ga", "Ga", "Ga", "Ga", "N", "N", "N", "N", "Al", "Al", "Al", "Al", "N", "N", "N", "N", "Hf", "Hf", "Hf", "N", "N", "Ni", "Ni", "Hf", "Hf", "Hf", "Hf", "Ni", "Ni", "Hf", "Hf", "Hf", "Hf", "Ni", "Ni", "Hf", "Hf"], "cartesian_positions_angstrom": [[-0.734, 6.826, -14.441], [3.69, 4.636, -14.461], [1.474, 5.814, -13.504], [-0.795, 4.348, -13.522], [1.847, 8.255, -12.363], [1.497, 3.433, -12.372], [3.444, 4.137, -12.259], [1.854, 1.421, -12.21], [-1.392, 3.08, -11.073], [0.101, 5.932, -11.039], [0.517, 3.873, -10.594], [1.683, 7.181, -10.578], [3.229, 5.623, -8.938], [0.007, 5.774, -8.593], [0.218, 3.826, -8.631], [1.67, 6.797, -8.615], [1.55, 2.992, -7.454], [1.648, 8.313, -7.44], [-1.499, 6.589, -7.868], [3.194, 4.305, -7.536], [-1.562, 2.662, -5.385], [0.002, 5.475, -5.087], [-0.006, -0.004, -5.506], [1.55, 2.816, -5.492], [1.591, 6.366, -4.864], [-1.582, 6.399, -4.957], [3.151, 3.554, -4.776], [-0.015, 3.659, -4.835], [1.573, 6.356, -2.846], [-1.573, 6.356, -2.846], [3.145, 3.632, -2.846], [0.0, 3.632, -2.846], [-1.573, 2.724, -2.178], [0.0, 5.448, -2.178], [0.0, 0.0, -2.178], [1.573, 2.724, -2.178], [-1.573, 2.724, -0.286], [0.0, 5.448, -0.286], [0.0, 0.0, -0.286], [1.573, 2.724, -0.286], [1.573, 6.356, 0.286], [-1.573, 6.356, 0.286], [3.145, 3.632, 0.286], [0.0, 3.632, 0.286], [1.573, 6.356, 2.252], [-1.573, 6.356, 2.252], [3.145, 3.632, 2.252], [0.0, 3.632, 2.252], [-1.573, 2.724, 2.919], [0.0, 5.448, 2.919], [0.0, 0.0, 2.919], [1.573, 2.724, 2.919], [-1.572, 2.723, 4.796], [0.002, 5.45, 4.801], [-0.0, 0.002, 4.797], [1.574, 2.724, 4.797], [1.578, 6.361, 5.4], [-1.576, 6.356, 5.398], [3.144, 3.631, 5.411], [-0.001, 3.628, 5.393], [-0.001, 3.623, 7.321], [1.57, 0.913, 7.329], [1.589, 6.371, 7.332], [3.132, 3.629, 7.351], [0.017, 5.453, 7.987], [1.554, 2.715, 8.053], [3.145, 5.448, 8.06], [-0.002, 0.011, 8.07], [0.035, 5.413, 9.81], [-1.522, 2.718, 9.914], [1.489, 2.72, 9.909], [0.018, 0.093, 9.92], [-0.021, 3.689, 10.576], [-1.481, 6.32, 10.569], [3.062, 3.61, 10.604], [1.603, 6.37, 10.64], [0.007, 7.202, 12.127], [-1.617, 4.679, 12.341], [1.836, 4.518, 12.447], [0.109, 5.342, 13.306], [-1.709, 2.93, 13.658], [-0.151, 0.847, 13.721], [1.805, 2.394, 14.006], [1.279, 6.615, 14.787], [-0.141, 3.724, 14.819], [1.427, 0.778, 16.015], [2.85, 4.034, 15.75], [-1.773, 3.8, 16.962], [0.619, 5.199, 16.938], [0.478, 2.732, 17.996], [3.871, 2.262, 18.031], [2.312, 4.97, 19.066], [-1.118, 5.457, 19.102], [2.186, 2.492, 20.148], [-0.181, 1.142, 20.148], [1.242, 6.878, 21.223], [0.02, 3.574, 21.212]]}, "structure_relaxed_in_r2scan": {"lattice_angstrom": [[4.718, 2.724, 0.0], [-3.145, 5.448, 0.0], [-0.553, -0.155, 36.02]], "species": ["Hf", "Hf", "Ni", "Ni", "Hf", "Hf", "N", "N", "Hf", "Hf", "N", "N", "N", "N", "Ga", "Ga", "N", "N", "Ga", "Ga", "Al", "Al", "Al", "Al", "N", "N", "N", "N", "Ga", "Ga", "Ga", "Ga", "N", "N", "N", "N", "Al", "Al", "Al", "Al", "N", "N", "N", "N", "Ga", "Ga", "Ga", "Ga", "N", "N", "N", "N", "Al", "Al", "Al", "Al", "N", "N", "N", "N", "Ga", "Ga", "Ga", "Ga", "N", "N", "N", "N", "Al", "Al", "Al", "Al", "N", "N", "N", "N", "Hf", "Hf", "Hf", "N", "N", "Ni", "Ni", "Hf", "Hf", "Hf", "Hf", "Ni", "Ni", "Hf", "Hf", "Hf", "Hf", "Ni", "Ni", "Hf", "Hf"], "cartesian_positions_angstrom": [[-1.044, 6.394, -13.831], [3.364, 4.241, -13.839], [1.134, 5.416, -12.878], [-1.142, 3.889, -12.877], [1.545, 7.821, -11.63], [1.162, 3.038, -11.668], [3.125, 3.648, -11.732], [1.481, 1.043, -11.713], [-1.664, 2.559, -10.434], [-0.268, 5.58, -10.443], [0.056, 3.593, -9.903], [1.484, 6.537, -9.892], [3.164, 5.552, -7.287], [0.058, 5.48, -7.278], [0.084, 3.649, -7.887], [1.583, 6.491, -7.878], [1.637, 2.748, -7.271], [1.583, 8.283, -7.263], [-1.551, 6.403, -8.064], [3.164, 3.698, -8.085], [-1.561, 2.762, -5.395], [0.017, 5.477, -5.389], [0.015, 0.058, -5.387], [1.607, 2.748, -5.393], [1.584, 6.398, -4.803], [-1.55, 6.383, -4.793], [3.159, 3.673, -4.793], [0.021, 3.654, -4.804], [1.573, 6.356, -2.846], [-1.573, 6.356, -2.846], [3.145, 3.632, -2.846], [0.0, 3.632, -2.846], [-1.573, 2.724, -2.178], [0.0, 5.448, -2.178], [0.0, 0.0, -2.178], [1.573, 2.724, -2.178], [-1.573, 2.724, -0.286], [0.0, 5.448, -0.286], [0.0, 0.0, -0.286], [1.573, 2.724, -0.286], [1.573, 6.356, 0.286], [-1.573, 6.356, 0.286], [3.145, 3.632, 0.286], [0.0, 3.632, 0.286], [1.573, 6.356, 2.252], [-1.573, 6.356, 2.252], [3.145, 3.632, 2.252], [0.0, 3.632, 2.252], [-1.573, 2.724, 2.919], [0.0, 5.448, 2.919], [0.0, 0.0, 2.919], [1.573, 2.724, 2.919], [-1.58, 2.719, 4.806], [-0.007, 5.446, 4.809], [-0.008, 0.0, 4.803], [1.566, 2.72, 4.805], [1.57, 6.359, 5.392], [-1.585, 6.352, 5.395], [3.136, 3.625, 5.407], [-0.008, 3.626, 5.386], [-0.014, 3.617, 7.334], [1.551, 0.905, 7.348], [1.574, 6.369, 7.343], [3.12, 3.616, 7.369], [0.001, 5.448, 7.962], [1.541, 2.709, 8.033], [3.129, 5.439, 8.023], [-0.015, 0.002, 8.066], [0.02, 5.412, 9.816], [-1.556, 2.708, 9.907], [1.468, 2.71, 9.932], [-0.006, 0.065, 9.964], [-0.059, 3.679, 10.507], [-1.497, 6.313, 10.534], [3.038, 3.608, 10.554], [1.569, 6.342, 10.584], [-0.012, 7.19, 12.159], [-1.593, 4.636, 12.331], [1.886, 4.609, 12.433], [0.111, 5.342, 13.342], [-1.612, 2.831, 13.736], [-0.152, 0.964, 13.62], [1.834, 2.434, 13.998], [1.338, 6.671, 14.78], [-0.095, 3.778, 14.818], [1.471, 0.809, 15.968], [2.951, 4.037, 15.694], [-1.686, 3.804, 16.94], [0.693, 5.219, 16.936], [0.566, 2.754, 17.971], [3.919, 2.235, 17.946], [2.42, 4.955, 18.978], [-1.071, 5.434, 19.018], [2.223, 2.485, 20.111], [-0.132, 1.096, 20.1], [1.245, 6.817, 21.147], [0.014, 3.532, 21.15]]}}, {"contact_face": "(112)", "contact_strains_percent": [4.7, 4.5], "area_angstrom2": 51.4, "formula": "Al24Ga24Hf24N56Ni12", "electron_barrier_eV": 1.63, "hole_barrier_eV": 2.56, "interface_energy_J_per_m2": -0.82, "rough_electron_barrier_at_the_opposite_face_eV": 1.98, "k_mesh": [6, 4, 1], "largest_force_eV_per_angstrom": 0.103, "relaxation_settled": true, "thickest_mixed_layer_angstrom": 3.0, "contact_atoms": 36, "contact_atoms_over_3.6_angstrom_from_the_semiconductors": 12, "structure_from_the_learned_potential": {"lattice_angstrom": [[4.718, 2.724, 0.0], [-4.718, 8.172, 0.0], [-2.541, -1.23, 34.531]], "species": ["N", "Hf", "Hf", "N", "Ni", "Hf", "Hf", "Ni", "N", "N", "N", "N", "N", "Hf", "Hf", "Ga", "Ga", "N", "N", "N", "N", "N", "N", "Ga", "Ga", "Ga", "Ga", "Al", "Al", "Al", "Al", "Al", "Al", "N", "N", "N", "N", "N", "N", "Ga", "Ga", "Ga", "Ga", "Ga", "Ga", "N", "N", "N", "N", "N", "N", "Al", "Al", "Al", "Al", "Al", "Al", "N", "N", "N", "N", "N", "N", "Ga", "Ga", "Ga", "Ga", "Ga", "Ga", "N", "N", "N", "N", "N", "N", "Al", "Al", "Al", "Al", "Al", "Al", "N", "N", "N", "N", "N", "N", "Ga", "Ga", "Ga", "Ga", "Ga", "Ga", "N", "N", "N", "N", "N", "N", "Al", "Al", "Al", "Al", "Al", "Al", "N", "N", "N", "N", "N", "N", "Ni", "Ni", "Hf", "Hf", "Hf", "N", "Hf", "Ni", "Ni", "Hf", "Hf", "Hf", "Hf", "Ni", "Ni", "Hf", "Hf", "Hf", "Hf", "Ni", "Ni", "Hf", "Hf", "Hf", "Hf", "Ni", "Ni", "Hf", "Hf"], "cartesian_positions_angstrom": [[-2.647, 6.993, -13.166], [1.283, 4.499, -13.078], [-1.735, 8.148, -11.587], [-0.44, 9.755, -11.628], [0.389, 6.618, -11.349], [0.294, 1.736, -10.973], [-1.416, 4.449, -11.041], [2.916, 2.9, -11.726], [3.06, 4.909, -11.924], [0.036, 3.503, -9.838], [-1.551, 6.358, -10.147], [-3.239, 8.534, -9.984], [1.618, 6.628, -9.858], [0.992, 9.189, -10.261], [1.768, 4.569, -10.187], [-3.145, 8.999, -8.021], [-1.518, 6.367, -8.054], [1.598, 2.657, -7.33], [-3.101, 5.513, -7.268], [0.011, 5.446, -7.329], [-1.598, 8.129, -7.274], [3.11, 5.45, -7.268], [-0.012, 0.036, -7.235], [1.57, 6.447, -7.874], [3.189, 3.605, -8.032], [-0.015, 3.577, -7.855], [-0.067, 9.099, -7.855], [1.587, 8.195, -5.362], [-1.581, 8.159, -5.369], [3.134, 5.44, -5.366], [-0.0, 5.449, -5.391], [-0.004, 0.017, -5.352], [1.588, 2.704, -5.398], [-0.005, 9.082, -4.825], [-3.141, 9.076, -4.808], [1.567, 6.365, -4.828], [-1.559, 6.353, -4.806], [3.133, 3.632, -4.809], [0.006, 3.626, -4.844], [0.0, 9.08, -2.846], [-3.145, 9.08, -2.846], [1.573, 6.356, -2.846], [-1.573, 6.356, -2.846], [3.145, 3.632, -2.846], [0.0, 3.632, -2.846], [1.573, 8.172, -2.178], [-1.573, 8.172, -2.178], [3.145, 5.448, -2.178], [0.0, 5.448, -2.178], [0.0, 0.0, -2.178], [1.573, 2.724, -2.178], [1.573, 8.172, -0.286], [-1.573, 8.172, -0.286], [3.145, 5.448, -0.286], [0.0, 5.448, -0.286], [0.0, 0.0, -0.286], [1.573, 2.724, -0.286], [0.0, 9.08, 0.286], [-3.145, 9.08, 0.286], [1.573, 6.356, 0.286], [-1.573, 6.356, 0.286], [3.145, 3.632, 0.286], [0.0, 3.632, 0.286], [0.0, 9.08, 2.252], [-3.145, 9.08, 2.252], [1.573, 6.356, 2.252], [-1.573, 6.356, 2.252], [3.145, 3.632, 2.252], [0.0, 3.632, 2.252], [1.573, 8.172, 2.919], [-1.573, 8.172, 2.919], [3.145, 5.448, 2.919], [0.0, 5.448, 2.919], [0.0, 0.0, 2.919], [1.573, 2.724, 2.919], [1.578, 8.172, 4.804], [-1.574, 8.172, 4.809], [3.144, 5.448, 4.804], [0.0, 5.45, 4.808], [0.002, 0.003, 4.804], [1.575, 2.723, 4.808], [0.004, 9.081, 5.379], [-3.147, 9.08, 5.401], [1.573, 6.356, 5.396], [-1.572, 6.355, 5.401], [3.147, 3.633, 5.395], [-0.002, 3.63, 5.386], [-0.008, 3.629, 7.33], [0.008, 9.085, 7.318], [1.577, 6.357, 7.348], [3.148, 3.637, 7.347], [-1.572, 6.351, 7.359], [1.569, 0.912, 7.358], [-1.555, 8.182, 8.004], [4.713, 2.71, 8.033], [1.557, 8.177, 8.034], [0.01, 5.433, 8.021], [1.564, 2.742, 8.018], [-1.57, 2.727, 8.042], [-1.539, 8.191, 9.863], [0.04, 5.424, 9.889], [1.571, 2.772, 9.885], [-0.027, 10.887, 9.914], [1.552, 8.154, 9.916], [3.12, 5.434, 9.932], [-1.552, 6.363, 10.393], [1.588, 0.924, 10.388], [-0.006, 9.077, 10.642], [1.561, 6.358, 10.494], [3.14, 3.621, 10.492], [-0.02, 3.62, 10.6], [3.548, 3.596, 12.403], [1.73, 6.728, 12.41], [-1.472, 6.22, 12.436], [1.509, 1.067, 12.428], [-0.439, 3.379, 12.708], [-2.985, 7.361, 13.154], [0.024, 9.079, 12.862], [-2.044, 4.893, 14.563], [0.074, 1.236, 14.552], [2.254, 3.073, 14.565], [0.638, 5.86, 14.569], [-2.168, 7.845, 15.077], [-0.81, 3.154, 15.92], [1.498, 1.747, 16.642], [-0.887, 5.897, 16.63], [1.043, 7.979, 16.706], [-0.441, 10.578, 16.724], [1.536, 4.531, 17.46], [-2.013, 7.936, 18.053], [0.352, 6.518, 18.828], [2.69, 2.5, 18.85], [-0.044, 1.833, 18.846], [-1.581, 4.501, 18.75], [0.415, 9.366, 19.632], [1.265, 4.308, 20.542], [3.711, 3.32, 21.072], [1.332, 7.32, 21.097], [-1.24, 6.524, 20.975], [-2.499, 9.26, 20.98]]}, "structure_relaxed_in_r2scan": {"lattice_angstrom": [[4.718, 2.724, 0.0], [-4.718, 8.172, 0.0], [-2.539, -1.307, 34.492]], "species": ["N", "Hf", "Hf", "N", "Ni", "Hf", "Hf", "Ni", "N", "N", "N", "N", "N", "Hf", "Hf", "Ga", "Ga", "N", "N", "N", "N", "N", "N", "Ga", "Ga", "Ga", "Ga", "Al", "Al", "Al", "Al", "Al", "Al", "N", "N", "N", "N", "N", "N", "Ga", "Ga", "Ga", "Ga", "Ga", "Ga", "N", "N", "N", "N", "N", "N", "Al", "Al", "Al", "Al", "Al", "Al", "N", "N", "N", "N", "N", "N", "Ga", "Ga", "Ga", "Ga", "Ga", "Ga", "N", "N", "N", "N", "N", "N", "Al", "Al", "Al", "Al", "Al", "Al", "N", "N", "N", "N", "N", "N", "Ga", "Ga", "Ga", "Ga", "Ga", "Ga", "N", "N", "N", "N", "N", "N", "Al", "Al", "Al", "Al", "Al", "Al", "N", "N", "N", "N", "N", "N", "Ni", "Ni", "Hf", "Hf", "Hf", "N", "Hf", "Ni", "Ni", "Hf", "Hf", "Hf", "Hf", "Ni", "Ni", "Hf", "Hf", "Hf", "Hf", "Ni", "Ni", "Hf", "Hf", "Hf", "Hf", "Ni", "Ni", "Hf", "Hf"], "cartesian_positions_angstrom": [[-2.54, 7.126, -13.213], [1.294, 4.67, -13.059], [-1.669, 8.219, -11.613], [-0.351, 9.773, -11.832], [0.386, 6.671, -11.261], [0.403, 1.841, -11.097], [-1.393, 4.491, -11.002], [2.925, 2.95, -11.888], [3.154, 5.008, -11.962], [0.097, 3.507, -9.859], [-1.535, 6.399, -10.135], [-3.254, 8.619, -10.006], [1.7, 6.557, -9.836], [1.02, 9.342, -10.344], [1.876, 4.544, -10.232], [-3.151, 9.001, -8.015], [-1.536, 6.374, -8.058], [1.587, 2.654, -7.304], [-3.111, 5.508, -7.266], [0.008, 5.45, -7.325], [-1.589, 8.14, -7.279], [3.128, 5.466, -7.249], [-0.013, 0.026, -7.24], [1.576, 6.441, -7.885], [3.175, 3.619, -7.984], [0.0, 3.587, -7.88], [-0.068, 9.093, -7.967], [1.583, 8.197, -5.382], [-1.575, 8.163, -5.388], [3.137, 5.448, -5.366], [-0.003, 5.451, -5.401], [-0.002, 0.006, -5.37], [1.583, 2.703, -5.394], [-0.004, 9.08, -4.805], [-3.141, 9.074, -4.797], [1.564, 6.367, -4.811], [-1.56, 6.356, -4.797], [3.138, 3.632, -4.799], [0.007, 3.63, -4.82], [0.0, 9.08, -2.846], [-3.145, 9.08, -2.846], [1.573, 6.356, -2.846], [-1.573, 6.356, -2.846], [3.145, 3.632, -2.846], [0.0, 3.632, -2.846], [1.573, 8.172, -2.178], [-1.573, 8.172, -2.178], [3.145, 5.448, -2.178], [0.0, 5.448, -2.178], [0.0, 0.0, -2.178], [1.573, 2.724, -2.178], [1.573, 8.172, -0.286], [-1.573, 8.172, -0.286], [3.145, 5.448, -0.286], [0.0, 5.448, -0.286], [0.0, 0.0, -0.286], [1.573, 2.724, -0.286], [0.0, 9.08, 0.286], [-3.145, 9.08, 0.286], [1.573, 6.356, 0.286], [-1.573, 6.356, 0.286], [3.145, 3.632, 0.286], [0.0, 3.632, 0.286], [0.0, 9.08, 2.252], [-3.145, 9.08, 2.252], [1.573, 6.356, 2.252], [-1.573, 6.356, 2.252], [3.145, 3.632, 2.252], [0.0, 3.632, 2.252], [1.573, 8.172, 2.919], [-1.573, 8.172, 2.919], [3.145, 5.448, 2.919], [0.0, 5.448, 2.919], [0.0, 0.0, 2.919], [1.573, 2.724, 2.919], [1.576, 8.17, 4.81], [-1.575, 8.171, 4.814], [3.144, 5.447, 4.811], [-0.001, 5.45, 4.812], [-0.0, 0.003, 4.81], [1.574, 2.722, 4.812], [0.002, 9.081, 5.371], [-3.148, 9.08, 5.394], [1.572, 6.356, 5.39], [-1.573, 6.354, 5.394], [3.145, 3.632, 5.39], [-0.0, 3.632, 5.378], [-0.006, 3.628, 7.331], [0.007, 9.084, 7.319], [1.575, 6.358, 7.354], [3.148, 3.632, 7.354], [-1.573, 6.349, 7.362], [1.566, 0.911, 7.362], [-1.558, 8.181, 7.989], [4.716, 2.707, 8.018], [1.558, 8.179, 8.017], [0.007, 5.432, 8.009], [1.563, 2.737, 8.01], [-1.569, 2.726, 8.013], [-1.541, 8.191, 9.862], [0.045, 5.424, 9.898], [1.575, 2.774, 9.9], [-0.035, 10.881, 9.92], [1.542, 8.15, 9.919], [3.119, 5.432, 9.915], [-1.559, 6.363, 10.382], [1.586, 0.915, 10.384], [-0.014, 9.072, 10.609], [1.571, 6.356, 10.448], [3.144, 3.63, 10.451], [-0.022, 3.618, 10.584], [3.519, 3.592, 12.39], [1.731, 6.707, 12.38], [-1.494, 6.202, 12.42], [1.466, 1.047, 12.422], [-0.438, 3.378, 12.663], [-3.023, 7.331, 13.157], [-0.019, 9.071, 12.833], [-2.108, 4.891, 14.555], [0.026, 1.17, 14.565], [2.165, 3.071, 14.581], [0.62, 5.782, 14.56], [-2.208, 7.809, 15.091], [-0.842, 3.143, 15.875], [1.481, 1.686, 16.612], [-0.925, 5.904, 16.582], [1.029, 7.939, 16.659], [-0.461, 10.524, 16.659], [1.475, 4.531, 17.376], [-1.928, 7.938, 17.999], [0.379, 6.53, 18.786], [2.691, 2.561, 18.722], [-0.05, 1.868, 18.743], [-1.566, 4.555, 18.73], [0.479, 9.346, 19.514], [1.298, 4.356, 20.474], [3.715, 3.367, 20.902], [1.342, 7.332, 21.06], [-1.218, 6.584, 20.97], [-2.411, 9.326, 20.822]]}}], "notes_on_the_results": {"notes": ["in cell 1 one or more of the contact's atoms have at least four N neighbours, as in their nitride, which the mixed layer's thickness can miss; the barrier is that of this reacted interface", "in cells 1 and 2 the two interfaces together hold much more N than the semiconductor's formula gives, as the search could add and remove atoms; a real contact with less N to draw on could have another barrier", "in all of its cells the two crystals have mixed, so the interface isn't abrupt: the barrier there is that of the mixed layer found, and not of the contact's own crystal and face, and the interface energy includes the heat of that reaction, as far as this thin cell and short search let it go", "the search could add or remove atoms at the chemical potentials given, as if from a reservoir, and the interface energy includes what that gained; had the two crystals been their only source, with pure elements left over or the alloy's proportions shifted, the same cells would give −0.31 J/m², or less if those elements reacted in turn"]}, "run_times": ["structure search with the learned potential PET-MAD, 4 runs (76 to 140 atoms): 438 to 1,032 s each on 16 vCPUs (AMD EPYC).", "r²SCAN relaxation in our DFT code, 2 runs (97 to 140 atoms): 356 to 597 s each on 16 vCPUs (AMD EPYC, Intel Xeon).", "r²SCAN single point in our DFT code (97 atoms): 534 s on 16 vCPUs (AMD EPYC).", "r²SCAN single point in our DFT code (140 atoms): 239 s on 16 vCPUs (AMD EPYC)."]}